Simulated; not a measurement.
{"title": "Sc dissolved in TiB₂", "series": ["Guests in TiB₂, on the Ti site", "Sc in conducting borides, oxides and phosphides, on a metal's site"], "method": "Plane-wave PAW DFT in our DFT code, in a neutral periodic cell of the ideal crystal, of fixed size, at 0 K, with no zero-point energy or spin–orbit coupling. The learned potential PET-OMat-S 1.0 proposed starting structures, and gives none of the values. r²SCAN relaxed them with quicker settings: a 2×2×2 k-mesh, a smearing of 0.2 eV, coarser grids, larger cores for a host's late metals, and plane waves that fade out around 390 eV. r²SCAN's energies are single points at those structures, on a 6×6×5 mesh (interpolated from a coarser one) with that cutoff at 390 eV and a search for lower electronic and magnetic states, and are extrapolated from a smearing of 0.1 eV to none. PBEsol, RPBE and optB86b-vdW gave single points on the coarse mesh, with spin only where r²SCAN has moments and with those structures stretched to each one's own lattice, and take r²SCAN's correction for the mesh.", "definitions": "A solution energy is that of putting one guest atom in the crystal, and is positive where that costs energy. The guest comes from hexagonal close-packed Sc. A removed host atom goes to a reservoir at either of two limits. Each is where the host meets that pure element (hexagonal close-packed Ti; α-rhombohedral B) or, if that comes first, where the other element's vacancies cost nothing. Each method has its own limits, which are named as in r²SCAN. These are outer bounds, which ignore antisites, the host's other compounds and any that the guest would form. A relaxation volume is by how much the defect would swell the crystal at a fixed shape (which the bulk modulus also assumes), from the cell's pressure. The strain energy is roughly what that swelling would take off the solution energy, and hasn't been taken off. A route's highest saddle includes the making of any vacancy, and so is its activation energy in equilibrium, along its easiest direction. Routes and sites that aren't listed aren't compared, and may be lower.", "known_errors": "These solution energies haven't been checked against measurements. In compounds, activation energies were on average 51% off the measured ones, and 9 of 10 were too high. That misses our mark for the values. In tests, a final mesh 1.6 times as dense moved 9 solution energies by 0.03 eV on average (0.9% of their size, and 0.06 eV at most). Cells of twice the size moved 15 solution energies by 0.05 eV on average (1.4% of their size, and 0.19 eV at most). VASP in our DFT code's place moved 9 solution energies by 0.01 eV on average (0.3% of their size, and 0.03 eV at most).", "doubts": ["Some of these results are doubtful; see the notes after them."], "host": {"name": "TiB₂", "structure": "AlB₂ type", "space_group": "P6/mmm (191)", "r²SCAN lattice constants, Å": [3.025, 3.025, 3.222], "r²SCAN bulk modulus, GPa": 263, "supercell": "192 sites, at least 12.1 Å from their images", "formation energy, eV per atom": {"r²SCAN": -1.12, "PBEsol": -1.13, "RPBE": -1.04, "optB86b-vdW": -1.1}, "r²SCAN mean Bader charges, e": {"Ti": 1.54, "B": -0.77}, "r²SCAN chemical potentials, in eV from the pure elements'": {"Ti-rich": {"Ti": 0.0, "B": -1.68}, "B-rich": {"Ti": -3.36, "B": 0.0}}}, "sites": {"on the Ti site": {"solution energy, eV": {"against pure Ti": {"r²SCAN": 0.58, "PBEsol": 0.65, "RPBE": 0.63, "optB86b-vdW": 0.53}, "Ti-rich": {"r²SCAN": 0.58, "PBEsol": 0.65, "RPBE": 0.63, "optB86b-vdW": 0.53}, "B-rich": {"r²SCAN": -2.79, "PBEsol": -2.74, "RPBE": -2.48, "optB86b-vdW": -2.76}}, "agreement": "r²SCAN, PBEsol, RPBE and optB86b-vdW put its value against pure Ti from 0.53 to 0.65 eV, a spread of 21% of r²SCAN's value.", "in r²SCAN": {"guest's nearest atoms' distances, Å": {"B": [2.4, 2.4, 2.4, 2.4, 2.4, 2.4, 2.4, 2.4, 2.4, 2.4, 2.4, 2.4], "Ti": [3.03, 3.03, 3.03, 3.03, 3.03, 3.03]}, "guest's Bader charge, e": 1.52, "guest's Bader volume, Å³": 8.4, "guest's moment, μB": 0.0, "relaxation volume, Å³": 3.7, "those distances in the perfect crystal, Å": {"B": [2.38, 2.38, 2.38, 2.38, 2.38, 2.38, 2.38, 2.38, 2.38, 2.38, 2.38, 2.38], "Ti": [3.02, 3.02, 3.02, 3.02, 3.02, 3.02]}, "guest's distance from the site, Å": 0.0, "largest move of a host atom, Å": 0.03, "strain energy of the fixed cell, eV": 0.01, "atoms around the guest (x y z from it, Å)": "B 0.00 1.76 1.64; B 1.52 -0.88 1.64; B -1.52 0.88 1.64; B 1.52 0.88 1.64; B 0.00 1.76 -1.64; B -1.52 0.88 -1.63; B 1.52 -0.88 -1.64; B 1.52 0.88 -1.64; B 0.00 -1.76 1.64; B 0.00 -1.76 -1.64; B -1.52 -0.88 1.64; B -1.52 -0.88 -1.64; Ti 1.51 2.62 0.00; Ti 3.03 0.00 0.00; Ti -1.52 2.62 0.00; Ti -1.52 -2.62 0.00; Ti 1.51 -2.62 0.00; Ti -3.03 0.00 0.00; Ti 0.00 0.00 3.24; Ti 0.00 0.00 -3.24"}}}, "compared": {"Ti-rich": {"each route's highest saddle over the guest on its lowest site, eV": {"by Ti vacancies": {"r²SCAN": 11.35, "PBEsol": 11.88, "RPBE": 10.78, "optB86b-vdW": 11.33}}}, "B-rich": {"each route's highest saddle over the guest on its lowest site, eV": {"by Ti vacancies": {"r²SCAN": 7.99, "PBEsol": 8.5, "RPBE": 7.67, "optB86b-vdW": 8.04}}}}, "notes_on_the_results": {"doubts": ["The route by Ti vacancies has doubts, which its own record lists."]}, "run_times": ["r²SCAN relaxation of the perfect supercell, in our DFT code (192 atoms): 76 s on 16 vCPUs (AMD EPYC).", "r²SCAN single points at the full cutoff, on the fine mesh with a search for lower electronic states, and on the coarse mesh, in our DFT code (192 atoms): 831 s on 16 vCPUs (Intel Xeon).", "single points in PBEsol, RPBE, optB86b-vdW, in our DFT code (192 atoms): 170 s on 8 vCPUs (AMD EPYC).", "relaxations of a reference crystal or molecule in each functional, in our DFT code, 8 runs (2 to 36 atoms): 6 to 49 s each on 8 vCPUs (AMD EPYC).", "a search for single sites' forms with the learned potential PET-OMat-S 1.0, which only proposes structures (192 atoms): 70 s on 4 vCPUs (Intel Xeon).", "r²SCAN relaxations of one site, in our DFT code (192 atoms): 103 s on 8 vCPUs (AMD EPYC 9755).", "r²SCAN single points at the full cutoff, on the fine mesh with a search for lower electronic states, and on the coarse mesh, in our DFT code (192 atoms): 37 s on one H100.", "single points in PBEsol, RPBE, optB86b-vdW, in our DFT code (192 atoms): 10 s on one H100."]}